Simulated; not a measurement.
{"formula": "TiNbSn4", "space_group": "I4/mcm", "property": "electric field gradients and quadrupole couplings", "method": {"name": "r²SCAN", "program": "dft", "known_error": "In our tests on 74 crystals, 83 quadrupole couplings of various elements lay typically 10% from the measured ones, and within 25% four times in five, though small ones can be far off."}, "notes": ["The gradients are for atoms at rest. Vzz is the tensor's principal value of largest size. A coupling is the size of eQVzz/h, for the isotope's tabulated quadrupole moment Q (Stone, IAEA, INDC(NDS)-0833, 2021).", "Spin–orbit coupling is left out, which can move the gradients at and beside Sn. In our tests it moved some heavy elements' by next to nothing, and Bi's in Bi₂Se₃ by over half.", "The remaining notes are on the crystal's structure and ground state.", "r²SCAN puts grey tin, the reference for Sn, about 0.1 eV per atom too far below white tin, the metal (against the real difference in Mehl et al., arXiv:2010.07168). So a metal's formation energy can be about 0.1 eV too high for each Sn atom, as our fit to measured intermetallics also finds, with a wide scatter. That changes its energy above the hull only where elemental Sn is a competing phase."], "caution": "Some of these results are doubtful; see the notes after them.", "structure": {"cell": {"a": 6.923, "c": 11.332}, "sites": [["Ti", "4c", 0, 0, 0], ["Nb", "4a", 0, 0, 0.25], ["Sn", "16l", 0.1579, 0.6579, 0.1321]], "relaxed_in": "r²SCAN", "starting_structure": "a calculated one from the Alexandria database"}, "values": {"sites": {"Ti": {"Vzz_1e21_V_per_m2": -7.52, "asymmetry": 0.0, "isotope": "49Ti", "quadrupole_coupling_size_MHz": 44.9, "highest_NQR_line_MHz": 9.62}, "Nb": {"Vzz_1e21_V_per_m2": -5.0, "asymmetry": 0.0, "Vzz_axis": "along c (towards a neighbouring Ti)", "isotope": "93Nb", "quadrupole_coupling_size_MHz": 38.7, "highest_NQR_line_MHz": 6.45}, "Sn": {"Vzz_1e21_V_per_m2": -23.1, "asymmetry": 0.4}}}, "ground_state": {"method": "r²SCAN", "program": "dft", "energy_above_hull_meV_per_atom": 48, "magnetic_order": "none"}, "notes_on_the_results": {"notes": ["By Löwdin's projections, Nb's d orbitals hold 4.57 electrons, and dxy + dx²−y² − (dxz + dyz)/2 − dz² is −0.20, with z along the axis of Vzz. These counts move charge from anions to cations, so they compare only between sites with like neighbours, and to about 0.03 electron. A positive imbalance makes Vzz more positive, but uneven p orbitals, which aren't counted, often outweigh it.", "At Ti and Sn, a coarser mesh of k-points may change the gradient by up to a quarter, or by 0.04 × 10²¹ V/m² where it is small."]}, "run_times": {"this_property": ["r²SCAN single point with electric field gradients (12 atoms, 9×9×9 k-mesh): 11 s on 16 vCPUs (AMD EPYC).", "r²SCAN single point with electric field gradients (12 atoms, 7×7×7 k-mesh): 16 s on 4 vCPUs (AMD EPYC).", "r²SCAN single point (12 atoms, 7×7×7 k-mesh): 74 s on 4 vCPUs (Intel Xeon).", "Together these used 8.9 vCPU-minutes."]}}